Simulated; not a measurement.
{"formula": "CaLaGaO4", "space_group": "Pnma", "property": "second-order optical susceptibility", "method": {"name": "the symmetry of the structure as r²SCAN relaxed it, within 0.03 Å", "program": "dft", "known_error": "It is exact for that structure, but the relaxation can lose a weak distortion, and can't find one that the starting structure's symmetry forbids."}, "notes": ["The remaining notes are on the crystal's structure and ground state.", "A measured crystal that otherwise matches it is reported with a distortion to a lower symmetry, which the calculated one lacks.", "The gap in r²SCAN is typically 20 to 30% too narrow, by our tests."], "caution": "The crystal's structure or ground state is in some doubt; see the notes after the results.", "structure": {"cell": {"a": 11.805, "b": 6.864, "c": 5.343}, "sites": [["Ca", "4a", 0, 0, 0], ["La", "4c", 0.2201, 0.25, 0.4874], ["Ga", "4c", 0.4107, 0.25, 0.9315], ["O", "4c", 0.0521, 0.25, 0.7263], ["O", "4c", 0.4098, 0.25, 0.271], ["O", "8d", 0.1611, 0.54, 0.2704]], "relaxed_in": "r²SCAN", "starting_structure": "a measured one from the Crystallography Open Database"}, "values": {"powder_d_pm_per_V": 0.0, "largest_d_with_pump_and_harmonic_polarised_alike_pm_per_V": 0.0}, "ground_state": {"method": "r²SCAN", "program": "dft", "energy_above_hull_meV_per_atom": 0, "magnetic_order": "none"}, "notes_on_the_results": {"notes": ["It is zero, since the crystal has an inversion centre.", "The remaining notes are on the crystal's structure and ground state.", "The crystal's relaxation began in space group Pna2_1 with 28 atoms in the primitive cell, and ended within 0.03 Å of the higher symmetry of space group Pnma.", "Learned potentials relaxed some other structures of this formula and put them higher, and DFT didn't calculate them, so one may still be lower."]}}